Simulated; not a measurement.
{"formula": "Ni2RhCu", "space_group": "Cm", "property": "electric field gradients and quadrupole couplings", "method": {"name": "r²SCAN", "program": "our DFT code", "known_error": "In our tests on 74 crystals, none a known magnet or with a U, 83 quadrupole couplings lay typically 10% from the measured ones, but small ones can be far off, and in four salts with nearly degenerate d orbitals Fe's Mössbauer splittings were mostly 1.6 to 3 times too large."}, "notes": ["The gradients are for atoms at rest. Vzz is the tensor's principal value of largest size. A coupling is the size of eQVzz/h, for the isotope's tabulated quadrupole moment Q (Stone, IAEA, INDC(NDS)-0833, 2021). A site's number counts its element's sites in the structure's order.", "The gradients are those of the magnetic state, whose order, uneven filling of the orbitals or slight distortion can give a site a gradient or an asymmetry that the structure's symmetry forbids. Where it makes a site's atoms differ, the largest is given. An NQR line leaves out the hyperfine field of that order, which would split it.", "The remaining notes are on the crystal's structure and ground state.", "r²SCAN can give a metal moments that are too large, or that the real one lacks, and can choose the wrong order."], "caution": "Some of these results are doubtful; see the notes after them.", "values": {"sites": {"Ni1": {"Vzz_1e21_V_per_m2": -1.75, "asymmetry": 0.38, "isotope": "61Ni", "quadrupole_coupling_size_MHz": 6.85, "highest_NQR_line_MHz": 3.5}, "Ni2": {"Vzz_1e21_V_per_m2": -2.65, "asymmetry": 0.88, "isotope": "61Ni", "quadrupole_coupling_size_MHz": 10.4, "highest_NQR_line_MHz": 5.81}, "Rh": {"Vzz_1e21_V_per_m2": -0.52, "asymmetry": 0.84}, "Cu": {"Vzz_1e21_V_per_m2": -0.98, "asymmetry": 0.39, "Vzz_axis": "at 71° to its shortest bond (to Ni)", "isotope": "63Cu", "quadrupole_coupling_size_MHz": 5.19, "highest_NQR_line_MHz": 2.66}}}, "structure": {"cell": {"a": 8.416, "b": 2.579, "c": 4.396, "beta": 100.78}, "sites": [["Ni", "2a", 0, 0, 0], ["Ni", "2a", 0.2542, 0, 0.7484], ["Rh", "2a", 0.5048, 0, 0.5046], ["Cu", "2a", 0.7496, 0, 0.2347]], "relaxed_in": "r²SCAN", "starting_structure": "a calculated one from the Alexandria database"}, "ground_state": {"method": "r²SCAN", "program": "our DFT code", "energy_above_hull_meV_per_atom": 44, "magnetic_order": "ferromagnetic"}, "notes_on_the_results": {"notes": ["By Löwdin's projections, Cu's d orbitals hold 9.74 electrons, and dxy + dx²−y² − (dxz + dyz)/2 − dz² is +0.02, with z along the axis of Vzz. These counts move charge from anions to cations, so they compare only between sites with like neighbours, and to about 0.03 electron. A positive imbalance makes Vzz more positive, but uneven p orbitals, which aren't counted, often outweigh it.", "The gradient at Ni1 and Ni2 is less sure than the known error says. In our repeats of gradients over 0.3 × 10²¹ V/m² that passed our other checks, our DFT code's and VASP's sizes differed by over a quarter at 17 of 48 sites of Ni and 12 of 44 of Ir, against 4% of all others.", "At Ni1, Ni2 and Rh, a coarser mesh of k-points may change the gradient by up to a quarter, or by 0.04 × 10²¹ V/m² where it is small.", "Where the asymmetry is near 1, Vzz's sign and axis say little."]}, "run_times": {"this_property": ["Our DFT code, r²SCAN single point with electric field gradients, 2 runs (4 atoms, spin-polarised): 6.9 min (8,192 k-points) and 8.6 min (21,296 k-points) on 16 vCPUs (Intel Xeon).", "Our DFT code, r²SCAN single point (4 atoms, 5,184 k-points, spin-polarised): 3.1 min on 16 vCPUs (Intel Xeon).", "Together these used 4.9 vCPU-hours."]}}